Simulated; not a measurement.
{"formula": "SnS", "space_group": "Fm-3m", "property": "surface energy and work function", "of": {"face": "(2 1 0)", "termination": "half a plane of SnS, with SnS at 1.30 Å beneath it as cut"}, "method": {"name": "r²SCAN on a slab", "program": "dft", "known_error": "In our r²SCAN tests, work functions were 0.2 eV too low on average and up to 0.7 (37 faces of 16 crystals), and five elements' mean surface energies within 21% of measurement; compounds' are untested."}, "notes": ["The surface stress is rough: in our test on one face of a metal, it went from 0.8 to 1.9 N/m with the mesh and the thickness.", "The cut leaves half of one plane on each side, and a face that ends in a whole plane can have very different values.", "The cut breaks 15.9 Sn–S (2.91 Å) bonds per nm², for the two new faces together.", "The slab is bare and stoichiometric. A learned potential (PET-OMat) chose its cut and starting positions, from which r²SCAN relaxed it, with its middle held. A reconstruction may have been missed, and no other thickness was tried.", "The values leave out spin–orbit coupling.", "The remaining notes are on the crystal's structure and ground state.", "The ground state's two gaps alone don't show whether spin–orbit coupling has inverted the bands."], "caution": "Some of these results are doubtful; see the notes after them.", "structure": {"cell": {"a": 5.811}, "sites": [["Sn", "4a", 0, 0, 0], ["S", "4b", 0.5, 0.5, 0.5]], "relaxed_in": "r²SCAN", "starting_structure": "a calculated one from the Materials Project", "slab": {"atoms": 48, "thickness_A": 15.6, "surface_cell": {"a": 5.81, "b": 12.99, "gamma": 90.0}}}, "values": {"surface_energy_J_per_m2": 0.19, "work_function_eV": null, "tensile_surface_stress_averaged_over_directions_N_per_m": 0.4, "outer_atoms_move_out_from_slab_middle_A": {"Sn": 0.02, "S": -0.12}}, "ground_state": {"method": "r²SCAN", "program": "dft", "energy_above_hull_meV_per_atom": 96, "magnetic_order": "none"}, "notes_on_the_results": {"notes": ["The crystal has next to no gap, but the slab has one of 0.45 eV, and its Fermi level is taken at the middle of that. So its levels are unreliable, and aren't given as values.", "The atoms of so soft a crystal can stay where the learned potential left them, with forces under the limit, so the outer atoms' moves are unsure.", "Another cut of this face, which the learned potential puts about as low or lower, wasn't calculated to the end or failed a check.", "The remaining notes are on the crystal's structure and ground state.", "The crystal lies 96 meV per atom above another structure of this formula, a measured one (COD 8104281) in space group Pnma.", "The ground state's bands, in r²SCAN, touch or overlap only slightly, and that functional can close a real gap."]}, "run_times": {"this_property": ["The learned potential PET-OMat, first guess at the structure, which DFT may not use (2 atoms): 8 s on 4 vCPUs (Intel Xeon).", "The learned potential PET-OMat, screening and relaxations of candidate slabs, 3 runs (at most 128 atoms): from 22 s (1 face) to 47 s (7 faces) on 16 vCPUs (Intel Xeon), summing to 99 s.", "r²SCAN relaxation in a fixed cell, 5 runs (cell with vacuum): from 9 s (10 atoms, 81 k-points, 5 steps) to 50 s (20 atoms, 54 k-points, 11 steps) on 16 vCPUs (AMD EPYC), summing to 2.8 min.", "r²SCAN single point, 5 runs: from 15 s (2 atoms, 5,000 k-points) to 73 s (4 atoms, 2,240 k-points) on 4 vCPUs (AMD EPYC), summing to 2.8 min.", "r²SCAN single point, 4 runs (cell with vacuum): from 26 s (20 atoms, 112 k-points) to 69 s (48 atoms, 50 k-points) on 16 vCPUs (AMD EPYC), summing to 2.5 min.", "r²SCAN single point with band energies (10 atoms, 196 k-points, bands at 23 k-points, cell with vacuum): 26 s on 4 vCPUs (AMD EPYC).", "r²SCAN single point with band energies (48 atoms, 50 k-points, bands at 18 k-points, cell with vacuum): 66 s on 16 vCPUs (AMD EPYC).", "Together these used 2.4 vCPU-hours.", "These runs were for 5 cuts of its faces together."]}}